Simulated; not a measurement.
{"material": "C2/c Cu₆Sn₅(100) on Pm-3n V₃Sn(110)", "family": "joints between two conductors", "design": {"substrate": "V3Sn", "film": "Cu6Sn5", "fit": 1}, "method": "One abrupt interface between two stoichiometric slabs in vacuum, at 0 K, with the film strained to the substrate. Indices are on the axes of each space group's standard setting. Each crystal was relaxed beforehand in r²SCAN+rVV10 in VASP. The learned potential PET-MAD ranked its faces and endings, and with D3 chose the arrangement, and but for magnetic metals and some other magnets set the film's thinning and inner displacements and each slab's far face, which DFT holds as they are. r²SCAN+rVV10 in our DFT code (PAW, 480 eV, dipole correction) relaxed up to 6 Å on each side of the interface, and the same atoms of each slab alone, for up to three pairs of endings. The values are those of the pair with the highest work of separation less the cost of its two cuts, which is the potential's less what the bare slabs gain in DFT.", "check_against_measurements": {"summary": "The works were compared with published values for 30 pairs. The 6 pairs of solid elements, whose values rest on estimated surface energies, were 0.27 J/m² off (root mean square), but the 24 of a metal on a carbide, nitride or boride, mostly measured as liquid drops and then raised by 28% (the median by which the solid metals' calculated surface energies exceed their liquids' measured surface tensions), were 1.3 J/m² too high on average, and their differences hardly beat predicting none (1.15 against 1.26 J/m²). The work functions of 41 faces, nearly all of elements, were 0.31 eV off, and 0.11 eV too low on average. Works between other compounds, and the distance, are unchecked. About a fifth of the library was added after this comparison: most of its magnets, ordered alloys and semimetals, every crystal of over 24 atoms, and those with Pr, Nd or a noble gas.", "properties": {"work of separation": {"bar": "missed, with an error in a change of 1.18 J/m², against a bar of 0.45 and 1.44 for predicting no change", "least_change_taken_as_resolved": "1.45 J/m²"}, "contact potential": {"bar": "missed, with an error in a change of 0.41 eV, against a bar of 0.30 and 0.82 for predicting no change", "least_change_taken_as_resolved": "0.45 eV"}}}, "warnings": ["Nothing tests how far the two crystals would react in time, or whether this interface could be grown. Other faces, endings or oxygen contents can give very different values."], "caution": "Some of these results are doubtful; see the notes after them.", "substrate": {"formula": "V3Sn", "space_group": "Pm-3n", "lattice_lengths_A": [4.928, 4.928, 4.928], "face": "(110)", "cells_in_the_ending": 1, "outer_planes_before_relaxing": "V₂, V₂ at 0.9 Å, V₂ at 1.7 Å, Sn₂ at 2.6 Å", "on_the_relaxed_bare_face": "each element's outermost atom lies at a depth of 0.0 Å for V and 2.6 Å for Sn", "bare_work_function_eV": 3.83}, "film": {"formula": "Cu6Sn5", "space_group": "C2/c", "lattice_lengths_A": [10.944, 7.237, 9.824], "face": "(100)", "cells_in_the_ending": 1, "outer_planes_before_relaxing": "Cu₂Sn₂, Cu₄Sn₂ at 1.2 Å, Cu₂Sn₂ at 2.3 Å", "on_the_relaxed_bare_face": "each element's outermost atom lies at a depth of 0.0 Å for Sn and 0.4 Å for Cu", "note": "The lattice lengths are the unstrained crystal's, and the bare levels the strained film's.", "bare_work_function_eV": 4.49}, "fit": "1 cell of Cu₆Sn₅(100) on 2 of V₃Sn(110), with [010] along [1-10], in 68.7 Å² and 130 atoms; the film is strained by +0.3% and −3.7% in the plane and +1.8% along its normal", "values": {"work_of_separation_J_per_m2": 3.83, "shortest_distance_across_A": 2.49, "contact_potential_eV": 0.66}, "standard_errors": {"work_of_separation_J_per_m2": 0.02, "contact_potential_eV": 0.01, "shortest_distance_across_A": 0.02}, "definitions": {"work_of_separation_J_per_m2": "The energy to part the interface into two relaxed slabs, with the film still strained.", "shortest_distance_across_A": "The shortest distance between an atom of the substrate and one of the film.", "contact_potential_eV": "The film's work function less the substrate's, on the bare faces that join.", "standard_errors": "Rough allowances for tied endings, a field in a slab, charge in r²SCAN's bands or a semimetal's gap on the k-mesh. They aren't statistical, and leave out the method's own error."}, "search": ["the learned potential PET-MAD, with D3's dispersion, relaxed 72 placings of 9 pairs of endings, and has a work of separation of 4.13 J/m² for this one", "V₃Sn ends, before relaxing and in one cell of its face, in V₂, V₂ at 0.9 Å, V₂ at 1.7 Å, Sn₂ at 2.6 Å", "Cu₆Sn₅ ends, before relaxing and in one cell of its face, in Cu₂Sn₂, Cu₄Sn₂ at 1.2 Å, Cu₂Sn₂ at 2.3 Å"], "other_endings": ["in the same DFT with Cu₆Sn₅ ending in Cu₂Sn₂, Cu₂Sn₂ at 1.1 Å, Cu₂Sn₂ at 2.2 Å, which ranks 0.04 J/m² behind: contact potential +0.63 eV and work of separation 3.80 J/m², with a bare work function of 4.47 eV for Cu₆Sn₅ and Cu–V nearest across (its joined cell's furthest atom, of V, moved 2.50 Å; less sure, for a rearranged joined cell)", "in the same DFT with Cu₆Sn₅ ending in Cu₂Sn₂, Cu₂Sn₂ at 1.2 Å, Cu₄Sn₂ at 2.3 Å, which ranks 0.31 J/m² behind: contact potential +0.74 eV and work of separation 3.52 J/m², with a bare work function of 4.57 eV for Cu₆Sn₅ and Cu–V nearest across (its joined cell's furthest atom, of Sn, moved 1.52 Å; less sure, for a rearranged joined cell and the start of a reaction or of mixing)", "another pair of endings ties with the first, in this ranking or in the potential's alone, so its values could have come first"], "bonding": "shortest distance across 2.49 Å (Cu–V, the film's atom first); contacts within 1.17 times their covalent radii and 0.7 Å of both atoms' shortest: Cu–V 24.8 per nm² at 2.49–3.05 Å, Sn–V 24.8 per nm² at 2.68–3.11 Å", "structure": {"cell_A": [[0.0, 6.969, 0.0], [-9.855, 0.0, 0.0], [0.0, 0.0, 43.2]], "symbols": "Sn Sn V V V V V V Sn Sn V V V V V V Sn Sn V V V V V V Sn Sn V V V V V V Sn Sn V V V V V V Sn Sn V V V V V V Sn Sn V V V V V V Sn Sn V V V V V V Cu Cu Sn Sn Sn Sn Cu Cu Sn Sn Cu Cu Cu Cu Cu Cu Sn Sn Cu Cu Sn Sn Cu Cu Sn Sn Sn Sn Cu Cu Sn Sn Cu Cu Cu Cu Cu Cu Sn Sn Cu Cu Sn Sn Cu Cu Sn Sn Sn Sn Cu Cu Sn Sn Cu Cu Cu Cu Cu Cu Sn Sn Cu Cu Sn Sn", "substrate_atoms": 64, "positions_from_the_learned_potential_A": [[-4.93, 0.01, 6.83], [-2.46, 3.47, 6.83], [-2.46, 6.14, 7.77], [-4.93, 4.31, 7.77], [-3.7, 1.74, 8.66], [-1.23, 1.74, 8.66], [-2.47, 4.41, 9.42], [-4.93, 6.04, 9.42], [-4.93, 3.49, 10.36], [-2.47, 6.97, 10.36], [-2.47, 2.61, 11.19], [-4.93, 0.87, 11.19], [-3.7, 5.23, 12.07], [-1.23, 5.23, 12.07], [-2.46, 0.87, 12.94], [-4.93, 2.61, 12.94], [-4.93, 0.0, 13.81], [-2.46, 3.48, 13.81], [-2.47, 6.1, 14.65], [-4.93, 4.36, 14.63], [-3.69, 1.73, 15.5], [-1.23, 1.74, 15.51], [-2.45, 4.37, 16.42], [-4.93, 6.1, 16.41], [-4.92, 3.48, 17.2], [-2.47, 0.02, 17.23], [-2.45, 2.57, 18.13], [-4.93, 0.92, 18.15], [-3.7, 5.22, 18.88], [-1.26, 5.21, 18.89], [-2.11, 0.85, 19.81], [-5.16, 2.67, 19.77], [-9.85, 0.01, 6.83], [-7.39, 3.47, 6.83], [-7.39, 6.14, 7.77], [-9.85, 4.31, 7.77], [-8.63, 1.74, 8.66], [-6.16, 1.74, 8.66], [-7.39, 4.41, 9.42], [-0.0, 6.04, 9.42], [-0.0, 3.49, 10.36], [-7.39, 6.97, 10.36], [-7.39, 2.61, 11.19], [-0.0, 0.87, 11.19], [-8.62, 5.23, 12.07], [-6.16, 5.23, 12.07], [-7.39, 0.87, 12.94], [0.0, 2.61, 12.94], [0.0, 0.0, 13.81], [-7.39, 3.48, 13.81], [-7.39, 6.1, 14.64], [-0.0, 4.36, 14.65], [-8.62, 1.74, 15.5], [-6.16, 1.74, 15.51], [-7.4, 4.36, 16.42], [-0.01, 6.08, 16.43], [-9.85, 3.44, 17.23], [-7.38, 0.01, 17.22], [-7.37, 2.6, 18.17], [-9.85, 0.86, 18.21], [-8.59, 5.19, 18.89], [-6.21, 5.18, 18.94], [-7.4, 0.97, 19.74], [-9.83, 2.51, 19.8], [-2.4, 5.16, 36.03], [-7.33, 6.54, 36.04], [-5.0, 5.0, 36.37], [-0.07, 6.7, 36.37], [-1.11, 2.97, 35.62], [-6.04, 1.76, 35.62], [-3.7, 2.82, 35.3], [-8.62, 1.92, 35.3], [-8.11, 4.6, 34.55], [-3.19, 0.14, 34.55], [-0.88, 5.52, 34.1], [-5.81, 6.19, 34.1], [-2.48, 2.32, 33.16], [-7.41, 2.42, 33.15], [-5.02, 1.33, 33.06], [-0.09, 3.41, 33.06], [-5.0, 3.88, 33.23], [-0.07, 0.86, 33.22], [-4.42, 6.08, 31.96], [-9.35, 5.62, 31.95], [-7.08, 0.02, 31.92], [-2.15, 4.72, 31.92], [-1.17, 2.35, 31.01], [-6.1, 2.39, 31.01], [-3.61, 1.32, 30.79], [-8.55, 3.42, 30.79], [-0.69, 6.9, 29.96], [-5.61, 4.81, 29.96], [-3.13, 5.88, 29.74], [-8.06, 5.83, 29.74], [-7.14, 1.27, 28.81], [-2.22, 3.47, 28.81], [-9.77, 2.19, 28.75], [-4.83, 2.54, 28.76], [-1.74, 5.85, 27.62], [-6.67, 5.85, 27.62], [-4.21, 4.71, 27.62], [-9.13, 0.03, 27.62], [-4.21, 0.28, 27.62], [-9.13, 4.46, 27.62], [-3.57, 2.54, 26.49], [-8.51, 2.19, 26.49], [-6.2, 3.47, 26.44], [-1.26, 1.27, 26.43], [-0.34, 5.83, 25.53], [-5.26, 5.84, 25.46], [-2.81, 4.8, 25.26], [-7.65, 6.91, 25.36], [-9.7, 3.44, 24.38], [-4.82, 1.34, 24.47], [-2.33, 2.4, 24.32], [-7.28, 2.34, 24.29], [-6.26, 4.53, 23.12], [-1.42, 6.94, 23.38], [-8.79, 5.78, 23.42], [-4.06, 6.01, 23.26], [-1.0, 2.31, 22.23], [-5.97, 2.05, 22.13], [-3.42, 1.4, 22.25], [-7.42, 3.49, 20.62], [-2.72, 3.4, 20.71], [-8.54, 1.26, 22.14], [-2.53, 5.89, 21.26], [-7.42, 5.9, 21.23], [-4.95, 6.9, 20.75], [-0.01, 4.82, 21.33]], "relaxed_positions_A": [[-4.93, 0.01, 6.83], [-2.46, 3.47, 6.83], [-2.46, 6.14, 7.77], [-4.93, 4.31, 7.77], [-3.7, 1.74, 8.66], [-1.23, 1.74, 8.66], [-2.47, 4.41, 9.42], [-4.93, 6.04, 9.42], [-4.93, 3.49, 10.36], [-2.47, 6.97, 10.36], [-2.47, 2.61, 11.19], [-4.93, 0.87, 11.19], [-3.7, 5.23, 12.07], [-1.23, 5.23, 12.07], [-2.46, 0.87, 12.94], [-4.93, 2.61, 12.94], [-4.93, 0.0, 13.81], [-2.46, 3.48, 13.81], [-2.47, 6.1, 14.63], [-4.92, 4.36, 14.61], [-3.68, 1.73, 15.49], [-1.23, 1.76, 15.5], [-2.42, 4.36, 16.43], [-4.92, 6.12, 16.43], [-4.91, 3.49, 17.19], [-2.45, 0.02, 17.22], [-2.48, 2.58, 18.15], [-4.89, 0.92, 18.16], [-3.7, 5.23, 18.88], [-1.25, 5.23, 18.93], [-2.14, 0.82, 19.83], [-5.18, 2.68, 19.77], [-9.85, 0.01, 6.83], [-7.39, 3.47, 6.83], [-7.39, 6.14, 7.77], [-9.85, 4.31, 7.77], [-8.63, 1.74, 8.66], [-6.16, 1.74, 8.66], [-7.39, 4.41, 9.42], [-0.0, 6.04, 9.42], [-0.0, 3.49, 10.36], [-7.39, 6.97, 10.36], [-7.39, 2.61, 11.19], [-0.0, 0.87, 11.19], [-8.62, 5.23, 12.07], [-6.16, 5.23, 12.07], [-7.39, 0.87, 12.94], [0.0, 2.61, 12.94], [0.0, 0.0, 13.81], [-7.39, 3.48, 13.81], [-7.38, 6.11, 14.65], [-0.0, 4.34, 14.68], [-8.62, 1.75, 15.48], [-6.15, 1.74, 15.5], [-7.4, 4.38, 16.43], [0.02, 6.06, 16.43], [-9.84, 3.41, 17.29], [-7.38, 0.04, 17.23], [-7.32, 2.64, 18.24], [-9.84, 0.83, 18.35], [-8.6, 5.22, 18.93], [-6.21, 5.2, 18.93], [-7.48, 0.93, 19.78], [-9.83, 2.44, 19.87], [-2.4, 5.12, 36.12], [-7.32, 6.51, 36.12], [-4.99, 4.96, 36.46], [-0.06, 6.66, 36.46], [-1.11, 2.93, 35.71], [-6.03, 1.72, 35.71], [-3.69, 2.78, 35.39], [-8.62, 1.88, 35.39], [-8.11, 4.56, 34.64], [-3.18, 0.1, 34.64], [-0.88, 5.48, 34.19], [-5.8, 6.15, 34.19], [-2.47, 2.28, 33.24], [-7.4, 2.38, 33.24], [-5.01, 1.29, 33.15], [-0.09, 3.37, 33.15], [-5.0, 3.84, 33.32], [-0.06, 0.82, 33.31], [-4.42, 6.04, 32.05], [-9.35, 5.58, 32.04], [-7.07, -0.02, 32.01], [-2.14, 4.68, 32.01], [-1.17, 2.31, 31.1], [-6.1, 2.35, 31.1], [-3.6, 1.28, 30.88], [-8.54, 3.38, 30.88], [-0.69, 6.86, 30.05], [-5.61, 4.77, 30.05], [-3.13, 5.84, 29.83], [-8.05, 5.79, 29.83], [-7.13, 1.23, 28.9], [-2.21, 3.43, 28.9], [-9.76, 2.15, 28.84], [-4.83, 2.5, 28.85], [-1.74, 5.81, 27.71], [-6.66, 5.81, 27.71], [-4.2, 4.67, 27.71], [-9.13, -0.01, 27.71], [-4.21, 0.24, 27.71], [-9.12, 4.42, 27.71], [-3.57, 2.5, 26.58], [-8.5, 2.16, 26.58], [-6.2, 3.43, 26.53], [-1.26, 1.23, 26.52], [-0.35, 5.8, 25.61], [-5.27, 5.8, 25.55], [-2.81, 4.75, 25.31], [-7.66, 6.88, 25.42], [-9.71, 3.4, 24.45], [-4.83, 1.32, 24.52], [-2.33, 2.33, 24.39], [-7.29, 2.33, 24.36], [-6.24, 4.49, 23.1], [-1.44, 6.89, 23.41], [-8.8, 5.74, 23.48], [-4.08, 5.99, 23.33], [-1.04, 2.27, 22.27], [-6.0, 2.02, 22.16], [-3.43, 1.37, 22.27], [-7.42, 3.5, 20.65], [-2.74, 3.38, 20.72], [-8.55, 1.23, 22.21], [-2.6, 5.85, 21.32], [-7.46, 5.89, 21.3], [-4.97, 6.91, 20.77], [-0.05, 4.81, 21.38]], "largest_force_eV_per_A": 0.042}, "notes_on_the_results": {"warnings": ["The joined cell has rearranged, moving an atom of Cu in Cu₆Sn₅ by 1.8 Å, and another search could end elsewhere.", "The crystals have begun to react or mix, and the values include that. These atoms have lost at least half of their shortest bonds to their own crystal, and are bonded to the other: 1 Sn of Cu₆Sn₅ (from Cu to V)."]}, "run_times": ["structure search with the learned potential PET-MAD and D3 (130 atoms): 390 s on 16 vCPUs (Intel Xeon).", "r²SCAN+rVV10 relaxation of a slab in our DFT code, 7 runs (64 to 130 atoms): 61 to 1,046 s each on 16 vCPUs (AMD EPYC).", "r²SCAN+rVV10 single point of a slab in our DFT code, 3 runs (130 atoms): 236 to 286 s each on 60 vCPUs (AMD EPYC).", "r²SCAN+rVV10 single point of a slab in our DFT code, 4 runs (64 to 66 atoms): 64 to 133 s each on 16 vCPUs (AMD EPYC)."]}